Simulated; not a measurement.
{"molecule": "CaH", "what": "The cross section and rate for the ionisation of calcium monohydride by electrons, with its polarisability, in the gas", "formula": "HCa", "about": "Each species is calculated as one molecule in vacuum, in its lowest form found. Molecules are chosen to fill series, and some have never been made.", "series": ["The ions of MH, in the gas", "The ions of CaX, in the gas"], "method": {"structure": "The lowest form found of the neutral, a doublet, from starts that the learned potential OrbMol-v2 proposed. It was relaxed in ωB97X-D3(BJ), in PySCF.", "cross_section": "The binary-encounter-Bethe (BEB) model of Kim and Rudd (Phys. Rev. A 50, 3954), a formula with no fitted constant, on the binding and kinetic energies of Hartree–Fock orbitals from PySCF 2.15.1. Those are in def2-TZVP. The level with the largest share (94%) of the orbital that ωB97X-D3(BJ)'s ion lacks is moved to ωB97M-V's vertical ionisation energy, as is any that lies above that, and the others keep Hartree–Fock's energies, which are often too deep. The rates depend strongly on those levels, so they're rougher than the peak. It's the total over all the ions that a collision gives, but leaves out excitation followed by autoionisation. Orbitals of like energies are listed together. Atoms beyond Ne have that basis uncontracted, and SBKJC core potentials, after Huo and Kim (Chem. Phys. Lett. 319, 576). Ionisation from those cores is left out.", "on_G₀W₀'s_levels": "The same sum, on ωB97X-D3(BJ)'s orbitals in that basis, with their binding energies from PySCF's G₀W₀ (density-fitted, by analytic continuation), and with no level moved. Each estimates a band of the photoelectron spectrum, without spin–orbit coupling, though beyond about 20 eV a real band often breaks up into satellites. Levels that DFT puts deeper than 40 eV only keep DFT's energies, and are marked so. A level's make-up is Löwdin's, in the free atoms' orbitals. Each spin has levels of its own, which only roughly stand for the ion's multiplets.", "dipole_and_polarisability": "ωB97M-V without its VV10 term, in PySCF, with all electrons in x2c-TZVPPall and diffuse functions. The polarisability is the electronic part alone, from the dipole in small static fields."}, "checks_against_measurements": ["On 13 measured peak cross sections of main-group molecules (etchants, CO2 and halides of Si, Ga, Ge and Sn), BEB on Hartree–Fock's levels is off by a mean of 1.54 Å² (20.6%), and it misses the limits that were set beforehand (20% in values, 50% in their differences, and 85% of those with the right sign). Its mean signed error is -9.8%, and its largest is 3.71 Å². Its differences between related molecules are 38% off, and 10 of the 11 that are clearly not zero have the right sign. On those 13, BEB on G₀W₀'s levels is off by 22.7%, and misses the limits too. On 7 more (alcohols, oxides of nitrogen and C2H2), which are too few to judge, the two are off by 12.5% and 20.6%, or 16.1% and 19.5% with a rough value for SiMe4.", "The rates, and the cross sections away from the peak, aren't checked.", "On 240 measured photoelectron bands up to 20 eV, of 50 small closed-shell molecules with no metal (matched in order), G₀W₀ is off by a mean of 0.24 eV (1.6%) and at most 1.0 eV, which passes the limit of 3% that was set beforehand. On 58 measured first bands of closed shells, many with heavy atoms, G₀W₀ is off by a mean of 0.15 eV (1.3%) and at most 0.5 eV, which passes the limit of 3% that was set beforehand. Radicals' aren't checked.", "On 16 measured polarisabilities (of hydrides, halides, three metallocenes and OsO4), ωB97M-V is off by a mean of 0.31 Å³ (3.6%), which passes the limit of 6% that was set beforehand, as do its trends. It had no case like this one, so this counts as unchecked."], "vertical_ionisation_energy_eV": {"ωB97M-V": 5.57, "PBE0-D3(BJ)": 5.72, "r²SCAN-D4": 5.65, "B2GP-PLYP-D3(BJ)": 5.69, "CCSD(T)": 5.68}, "Hartree–Fock_orbitals_[binding_eV,kinetic_eV,electrons]": [[5.7, 3.6, 1, "moved to the ionisation energy"], [8.8, 9.9, 1], [9.5, 10.4, 1]], "BEB_cross_section_Å²": {"8 eV": 1.69, "10 eV": 2.9, "12 eV": 4.09, "15 eV": 5.3, "20 eV": 6.34, "30 eV": 6.83, "50 eV": 6.29, "70 eV": 5.55, "100 eV": 4.65, "200 eV": 3.02, "500 eV": 1.53, "1000 eV": 0.873}, "its_peak": {"eV": 30, "Å²": 6.83}, "BEB_rate_coefficient_for_Maxwellian_electrons_m³_per_s": {"kT = 2 eV": {"value": 3.6e-15, "with_the_methods'_highest_and_lowest_ionisation_energies": [3.3e-15, 3.6e-15]}, "kT = 3 eV": {"value": 1.2e-14, "with_the_methods'_highest_and_lowest_ionisation_energies": [1.2e-14, 1.2e-14]}, "kT = 5 eV": {"value": 3.7e-14, "with_the_methods'_highest_and_lowest_ionisation_energies": [3.5e-14, 3.7e-14]}, "kT = 10 eV": {"value": 9.7e-14, "with_the_methods'_highest_and_lowest_ionisation_energies": [9.3e-14, 9.7e-14]}}, "on_G₀W₀'s_levels": {"G₀W₀_levels_[binding_eV,kinetic_eV,electrons,make-up]": [[5.9, 4.2, 1, "67% Ca 4s"], [8.5, 10.3, 1, "78% H 1s"], [8.9, 10.6, 1, "75% H 1s, 21% Ca 4s"]], "BEB_cross_section_Å²": {"8 eV": 1.27, "10 eV": 2.58, "12 eV": 3.79, "15 eV": 5.04, "20 eV": 6.13, "30 eV": 6.7, "50 eV": 6.22, "70 eV": 5.51, "100 eV": 4.63, "200 eV": 3.02, "500 eV": 1.53, "1000 eV": 0.875}, "its_peak": {"eV": 31, "Å²": 6.7}, "BEB_rate_coefficient_for_Maxwellian_electrons_m³_per_s": {"kT = 2 eV": 2.9e-15, "kT = 3 eV": 1.1e-14, "kT = 5 eV": 3.4e-14, "kT = 10 eV": 9.2e-14}, "agreement": "Its first level, at 5.87 eV, is 5% above ωB97M-V's vertical ionisation energy. Its peak is 2% below that on Hartree–Fock's levels, and its rate at kT = 3 eV is 13% below theirs."}, "in_ωB97M-V": {"dipole_moment_D": 2.69, "mean_polarisability_Å³": 18.7}, "atoms_in_ωB97X-D3(BJ)_Å": "Ca 0.000 0.000 0.000; H -1.653 0.531 0.991", "run_times": ["ωB97X-D3(BJ) relaxations of a neutral species, with its vibrations, and its single points in four functionals and with spin–orbit coupling, and its ions at that structure, its Hartree–Fock orbitals and its dipole in small fields, in PySCF (2 atoms): 35 s on 4 vCPUs (AMD EPYC).", "ωB97X-D3(BJ) single points of a neutral and its cation, with the neutral's Hartree–Fock orbitals and G0W0 levels, in PySCF (2 atoms): 9 s on 4 vCPUs (AMD EPYC)."]}